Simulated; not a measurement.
{"formula": "Na2TlNpBr6", "space_group": "R3", "property": "orbital make-up of the electronic states", "method": {"name": "r²SCAN+U (U = 1 eV on Np), with Löwdin's projections of the states", "program": "dft", "known_error": "We haven't tested it with a U on an f shell, and without a U another choice of orbitals often changes a share by 10 to 60% of itself, and typically moves a centre by 0.1 eV, or by 0.3 for an early metal's d and 0.7 for a metal's p."}, "notes": ["The DFT code projects the states on free atoms' orbitals, made orthogonal by Löwdin's method, and our own script averages over energy, so counts and shares are approximate.", "A shell's centre is the mean energy of the middle 80% of its filled states, over all its element's atoms, and its marks are the means around their 10% and 90% points. Its count includes its share of the bonds, so a formally empty shell has one too.", "Energies are from the valence-band top, and states are counted down to −12 eV, or −17 for Tl 6s, Tl 6p, Np 6d and Br 4p. A shell may have gaps between its marks, so its centre is a mean and needn't be a level. Weight in a distant band can pull a mark far out, and the centre too.", "The U lowers the filled states of the shell that it acts on and raises the empty ones, so these figures depend on its size.", "In reality the 5f states of Np are much changed by spin–orbit coupling and by correlation, which are left out, so their figures are only a rough guide.", "The shares of the highest filled and the lowest empty state are means over any states that are degenerate with them. Those within 0.3 eV can differ, since a flatter band nearby can outweigh that state.", "The rest of the states lies in shells that aren't named, such as most elements' outer s, or in no orbital, as between the atoms. Most metals' empty p shells aren't projected on, so their neighbours' counts and shares take in part of that weight.", "The d shell of Np is wide enough to take in part of the neighbours' states, so its weight in the filled states can be too high.", "These states are calculated without spin–orbit coupling, which would split Br 4p and Tl 6p.", "The remaining notes are on the crystal's structure and ground state.", "The ground state's moments on neptunium are the spins alone, without the orbital moments that spin–orbit coupling brings. The real moments on neptunium, and their order, may be quite different, or they may vanish.", "r²SCAN+U can choose the wrong magnetic order, or give one to a crystal that really has none."], "caution": "The crystal's structure or ground state is in some doubt; see the notes after the results.", "structure": {"cell": {"a": 7.575, "c": 20.817}, "sites": [["Na", "3a", 0, 0, 0], ["Na", "3a", 0, 0, 0.4874], ["Tl", "3a", 0, 0, 0.1985], ["Np", "3a", 0, 0, 0.6805], ["Br", "9b", -0.0044, 0.34, 0.4178], ["Br", "9b", 0.0178, 0.6108, 0.2551]], "relaxed_in": "r²SCAN+U (U = 1 eV on Np)", "starting_structure": "a calculated one from the Alexandria database"}, "values": {"filled_shells": {"Tl 6s": {"electrons_per_atom": 2.0, "centre_eV": -4.08, "lower_mark_eV": -5.0, "upper_mark_eV": -1.0}, "Tl 6p": {"electrons_per_atom": 0.7, "centre_eV": null, "lower_mark_eV": null, "upper_mark_eV": -1.9}, "Np 6d": {"electrons_per_atom": 1.7, "centre_eV": null, "lower_mark_eV": null, "upper_mark_eV": -2.1}, "Np 5f": {"electrons_per_atom": 4.2, "centre_eV": -0.31, "lower_mark_eV": -1.8, "upper_mark_eV": 0.0}, "Br 4p": {"electrons_per_atom": 5.5, "centre_eV": -2.32, "lower_mark_eV": -3.3, "upper_mark_eV": -1.5}}, "shares_within_0.3_eV_of_the_valence_band_top_percent": {"Np 5f": 86, "Br 4p": 12, "Tl 6s": 1, "the rest": 1}, "shares_within_0.3_eV_of_the_conduction_band_bottom_percent": {"Np 5f": 95, "Br 4p": 2, "Np 6d": 1, "Tl 6p": 1, "the rest": 1}, "shares_of_the_highest_filled_state_percent": {"Np 5f": 81, "Br 4p": 18, "the rest": 1}, "shares_of_the_lowest_empty_state_percent": {"Np 5f": 97, "Tl 6p": 2, "Br 4p": 1, "the rest": 1}, "other_spins_edge_below_the_valence_band_top_eV": 0.88, "other_spins_edge_above_the_conduction_band_bottom_eV": 0.74, "top_and_bottom_have_opposite_spins": false}, "ground_state": {"method": "r²SCAN+U", "program": "dft", "energy_above_hull_meV_per_atom": 36, "magnetic_order": "ferromagnetic", "kind_of_order_is_decided_in_this_method": false}, "notes_on_the_results": {"notes": ["Part of Tl 6p lies far down, among the s bands, which pull its lower mark down to −14.4 eV, and can pull its centre too, which comes out at −4.39 eV, so neither is given as a value.", "Part of Np 6d lies far down, among the s bands, which pull its lower mark down to −14.5 eV, and can pull its centre too, which comes out at −4.33 eV, so neither is given as a value.", "The remaining notes are on the crystal's structure and ground state.", "The magnetic order is undecided, since the lowest states are too close to rank with confidence. The spins lie 7.6 Å or more apart and hardly couple, so they would be paramagnetic at all but the lowest temperatures.", "The electrons with a U may settle in several states, and this is the lowest that a search found in this cell."]}, "run_times": {"this_property": ["r²SCAN+U single point with density of states (10 atoms, 4×4×4 k-mesh, 9×9×9 k-mesh for the density of states, spin-polarised): 90 s on 16 vCPUs (Intel Xeon)."]}}